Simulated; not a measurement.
{"formula": "LaOs4Sb12", "space_group": "Im-3", "property": "sound speeds, the Debye temperature, and rough estimates of the thermal conductivity", "method": {"name": "Christoffel's equation for sound, starting from the crystal as relaxed in SCAN", "program": "VASP 6.6.1", "run_in": "SCAN", "by_quantity": ["Debye temperature, longitudinal speed of sound, transverse speed of sound: SCAN, from the elastic constants"], "in_general": "The elastic constants, from strained cells in the ground state's own method, give the speeds and the Debye temperature. Cahill's model gives the conductivity of a glass, and Slack's formula a rough one for the crystal, with no scattering calculated and the anharmonicity guessed from Poisson's ratio. In our test on 51 measured crystals, with r²SCAN's elastic constants, Slack's was typically off by a factor of 2.6, either way. The ground state's own program gives the stresses. Our own scripts fit the elastic constants to them, and apply the published formulas."}, "values": {"longitudinal_sound_speed_of_a_polycrystal_in_km/s": 4.52, "shear_sound_speed_of_a_polycrystal_in_km/s": 2.54, "Debye_mean_of_the_sound_speeds_in_km/s": 2.8, "highest_sound_speed_in_any_direction_in_km/s": 4.9, "lowest_sound_speed_in_any_direction_in_km/s": 2.25, "acoustic_impedance_of_a_polycrystal_in_MRayl": 43.9, "Debye_temperature_from_the_elastic_constants_in_K": 290, "least_lattice_thermal_conductivity_at_300_K_by_Cahill's_model_in_W/(m_K)": 0.61, "lattice_thermal_conductivity_at_300_K_by_Slack's_formula_in_W/(m_K)": null}, "structure": {"cell": {"a": 9.311}, "sites": [["La", "2a", 0, 0, 0], ["Os", "8c", 0.25, 0.25, 0.25], ["Sb", "24g", 0, 0.1577, 0.3391]], "relaxed_in": "SCAN", "starting_structure": "a calculated one from the Materials Project"}, "notes_on_the_results": {"notes": ["Sound, from the elastic constants by VASP's SCAN: in a polycrystal 4.52 km/s lengthwise and 2.54 in shear, from a bulk modulus of 115 GPa, a shear modulus of 62.6 GPa and a density of 9.71 g/cm³. Its acoustic impedance is 43.9 MRayl.", "The three waves' speeds in km/s are 4.90, 2.25 and 2.25 along a. Over all directions they range from 2.25 to 4.90.", "Debye temperature: 290 K, from a mean speed of 2.80 km/s, which is over the single crystal's directions and weights the slowest waves most.", "Cahill's model gives 0.61 W/(m K) at 300 K for the conductivity that its lattice would have as a glass, which is roughly the least that it could have.", "In SCAN it is a metal, whose electrons carry and scatter heat, so Slack's estimate is left out."]}, "run_times": {"this_calculation": ["The learned potential PET-OMat, finite-difference Hessian to precondition DFT's relaxation, 2 runs (17 atoms): 8 to 9 s each on 4 vCPUs (Intel Xeon).", "VASP, SCAN relaxation in a fixed cell for the elastic constants, 2 runs (17 atoms, 7×7×7 k-mesh): 2.3 h (7 steps) and 3.6 h (5 steps) on 32 vCPUs (Intel Xeon).", "Together these used 188 vCPU-hours."]}}